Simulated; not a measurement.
{"step": "Mo(N(CH3)2)4* → Mo(CH3NCH2)(N(CH3)2)3* + H*", "covered_by": "B*, 27 in the cell, or 16.2 a nm²", "face": "Mo(321)", "about": "Part of a network of reactions for the thermal atomic layer deposition of Mo on itself. The slab was cut from the crystal at rev-vdW-DF2's lattice (a = 3.149 Å), and is 8.2 Å thick, with its lowest 45% of atoms held. It has narrow (110) terraces, between close-packed steps. In rev-vdW-DF2's tests of this slab with Cl, CO and an adatom, a finer k-mesh than the energies' moved an energy of adsorption by up to 0.02 eV (0.9%), a wider cell (where the site was the same) by 0.010 eV (0.5%), and more held layers by 0.007 eV (0.4%), where the percentages are of those energies' mean size.", "method": "Plane-wave PAW DFT in our DFT code. rev-vdW-DF2 made the structures and vibrations, from starts that learned potentials proposed, and r²SCAN+rVV10, optB88-vdW and RPBE are single points on those structures. optB88-vdW is close kin to rev-vdW-DF2, so their agreement shows little. RPBE has no dispersion, so it binds large fragments too weakly, to the slab and to each other. A star marks what is adsorbed. Energies are electronic, with no zero-point energy unless they say so. PET-MAD ran with D3 dispersion. The slab is Mo99, with its lowest 45 atoms held, in a cell of 1.67 nm² by 30 Å, with a dipole correction. Its k-mesh is 2×2 shifted for structures and 2×2 shifted for energies, which are extrapolated from a Gaussian smearing of 0.2 eV. Each energy had a search for lower electronic states. rev-vdW-DF2's also tested for a magnet, and the other methods have spin only where it found one. In a bond or a structure the slab's atoms are marked (s) and the layer's (l), and z is from the slab's highest atom under the layer alone. Atoms count as bonded within 1.22 times the sum of their covalent radii plus 0.1 Å, and hollows of different stacking aren't told apart. Wavenumbers are with the slab held still, so by the reduced mass the stretch of a bond to one of its atoms is too low, by up to about half where that atom is much the lighter. The layer is held still too, so the stretch of a heavy atom's bond to one of its light atoms can be several times too low. The layer serves as the surface. Its atoms stay near their places in the lowest arrangement found in which all touch the slab, and none of the slab's moves by over about 1.8 Å. Each energy is taken against that layer alone. Whatever the equation names is added to the whole layer. Whether such a layer would form, or last at a process's temperature, isn't tested here. Each reactant and product is at its lowest found, in a cell of its own with the whole layer. But Mo(N(CH3)2)4* was sought by landing the free molecule, so a lower form may lie behind a barrier. A path may pass through such a form, and the values still count from the given one.", "the_layer_alone_in_rev-vdW-DF2": {"copies_by_their_bonds": {"B to 3 Mo": 16, "B to 4 Mo": 10, "B to 1 Mo": 1}, "contacts_of_bonding_length_between_copies": {"B–B": 43}}, "search": "The learned potential PET-MAD began 18 scans and 40 guesses with the bonds half made, and refined the lowest. DFT tried 3 of its lowest paths, and a lower one may exist. Moves between sites are taken to be faster than the step.", "known_errors": ["Against 15 barriers of small molecules on Ru, Rh, Ir and NiAl, derived from measurements (three are those of functionals that match molecular beams, one of them RPBE), the mean absolute error was 0.41 eV (46% of the mean size) in rev-vdW-DF2, 0.50 (55%) in r²SCAN+rVV10, 0.35 (39%) in optB88-vdW and 0.16 (18%) in RPBE. On average rev-vdW-DF2 put the 7 from the gas 0.56 eV (77%) too low, the 5 splittings on the surface 0.29 eV (31%) too low and the 3 recombinations 0.28 eV (22%) too high. In rev-vdW-DF2, 29 differences between them of over 0.2 eV (0.87 on average) were 58% off, and 86% had the right sign. So rev-vdW-DF2 missed our pass mark (0.2 eV and 25%, with differences under 50% off and 85% right in sign). RPBE met it. Trends between faces are barely tested. No measured case had a halogen, a precursor or a large ligand, or was on Mo or a silicide.", "In all 26 whole reactions that were checked against tabulated enthalpies (of metal halides, carbonyls and RuO₄), all four methods put the way from the gaseous precursor to the film too far uphill, by a mean 1.6 to 1.9 eV a molecule (47% to 57% of the mean size). Their spread doesn't show this error, and how it's shared among the steps is unknown.", "That check is of clean faces. Among spectators only two values were checked, water's binding among O on Ru and CO's barrier to burning among O on Rh (with 0.44 of a layer, against the measured 0.5), and the mean absolute error was 0.18 eV (20% of the mean size) in rev-vdW-DF2, 0.33 (37%) in r²SCAN+rVV10, 0.18 (21%) in optB88-vdW and 0.27 (30%) in RPBE. These are too few for a pass.", "A lower arrangement may exist. A fragment that is no step's reactant has seldom had such a start.", "Of 161 random states and tops on covered faces, a search twice as long from another seed found one lower by over 0.1 eV for 29 (18%), by 1.12 eV at most, and only a higher one for 25. It found one for 1 of the 2 that had none.", "In 14 random cases with no spin in the narrower cells, VASP's r²SCAN+rVV10 gave the saddles' heights over their two ends within 0.008 eV of this program's on average (1.0% of their mean size), and 0.04 eV at worst."], "outcome": "The top is a saddle that was converged on DFT's forces, with a negative curvature along its mode. DFT relaxations from its two sides gave the structures before and after it. Those could stop at 0.05 eV/Å, so either may be a shelf and no true minimum.", "top_above_the_reactants_eV": {"covered": {"rev-vdW-DF2": 0.65, "optB88-vdW": 0.66, "RPBE": 0.75, "range": "0.10 eV, 15% of their mean size (0.01 eV without RPBE)"}, "clean": {"rev-vdW-DF2": 0.48, "r²SCAN+rVV10": 0.54, "optB88-vdW": 0.52, "RPBE": 0.57}}, "top_above_the_free_molecule_eV": {"covered": {"rev-vdW-DF2": -0.92, "r²SCAN+rVV10": -0.96, "optB88-vdW": -1.04, "RPBE": 0.84, "range": "1.88 eV, 200% of their mean size (0.12 eV without RPBE)", "signs": "differ, but only by RPBE's"}, "clean": {"rev-vdW-DF2": -3.83, "r²SCAN+rVV10": -4.27, "optB88-vdW": -3.74, "RPBE": -0.37}}, "rise_of_the_top_from_the_clean_face_eV": {"rev-vdW-DF2": 2.91, "r²SCAN+rVV10": 3.3, "optB88-vdW": 2.7, "RPBE": 1.21, "range": "2.09 eV, 83% of their mean size (0.60 eV without RPBE)", "signs": "agree"}, "rates": {"about": "By transition-state theory, at kT/h over the highest in free energy of the top and the two sides, with no tunnelling, diffusion or count of equivalent paths. Where two fragments meet, a constant is per site, and is to be multiplied by both coverages. The adsorbate's atoms vibrate harmonically on a rigid slab, with imaginary modes and those under 50 cm⁻¹ raised to that, which understates the entropy of what is loosely bound. They leave out the layer's own vibrations and the entropy of its arrangements. The products apart have no energy here, so no rise to them is counted.", "°C": [200, 300, 400], "forward": {"rev-vdW-DF2_zero_point_change_to_the_top_eV": -0.11, "rev-vdW-DF2_prefactor_over_the_top_at_300_°C_per_s": "3.4e+12", "log10_rate_constant_per_s": {"rev-vdW-DF2": [6.7, 7.8, 8.5], "optB88-vdW": [6.6, 7.7, 8.4], "RPBE": [5.7, 6.9, 7.8], "range": [1.0, 0.9, 0.7], "range_without_RPBE": [0.1, 0.1, 0.1]}}, "from_the_gas": {"about": "Of an ideal gas that is trapped at every collision, and then either leaves or takes this step, on 15 sites a nm².", "collisions_per_site_and_s_at_10_Pa": [4900.0, 4400.0, 4100.0], "log10_chance_per_collision": {"rev-vdW-DF2": [0.0, 0.0, 0.0], "optB88-vdW": [0.0, 0.0, 0.0], "RPBE": [-14.3, -12.7, -11.5], "range": [14.3, 12.7, 11.5], "range_without_RPBE": [0.0, 0.0, 0.0]}}}, "in_rev-vdW-DF2": {"apart": {"Mo(N(CH3)2)4*": "no bond to the slab"}, "along_the_path": {"before": {"eV_against_the_top_on_the_structures_mesh": -0.59, "parting_C11–H12_Å": 1.1, "bonded": "no bond to the slab"}, "top": {"eV_against_the_top_on_the_structures_mesh": 0.0, "parting_C11–H12_Å": 1.55, "bonded": "H to 1 B"}, "after": {"eV_against_the_top_on_the_structures_mesh": -1.02, "parting_C11–H12_Å": 2.25, "bonded": "C to 1 B; H to 1 B and 1 Mo"}}, "at_the_top": {"bonds_to_the_slab_Å": {"H12–B(l)": [1.29]}, "own_bonds_Å": {"Mo1–N6": 1.9, "C2–N6": 1.45, "N6–C7": 1.46, "Mo1–N15": 2.02, "C11–N15": 1.34, "N15–C16": 1.47, "Mo1–N24": 1.95, "C20–N24": 1.46, "N24–C25": 1.46, "Mo1–N33": 1.92, "C29–N33": 1.46, "N33–C34": 1.46}, "bader_charge_e": 0.4, "bader_charges_e": {"Mo1": 1.87, "C2": 0.29, "N6": -1.06, "C7": 0.32, "C11": 0.48, "N15": -1.15, "C16": 0.3, "C20": 0.33, "N24": -1.03, "C25": 0.33, "C29": 0.32, "N33": -1.07, "C34": 0.32}, "work_function_eV": {"the_layer_alone": 5.05, "with_it": 3.12}, "wavenumbers_cm-1": "255i 31 40 46 52 53 73 74 88 95 101 104 116 124 133 145 162 169 187 194 202 214 227 231 252 273 283 298 305 330 339 347 349 372 427 547 555 567 589 618 843 897 922 929 935 947 1011 1017 1025 1037 1047 1055 1061 1085 1089 1093 1102 1127 1134 1145 1214 1221 1225 1237 1301 1357 1380 1381 1384 1387 1393 1403 1404 1408 1413 1422 1425 1428 1430 1432 1433 1436 1439 1442 1452 1455 1457 1638 2725 2869 2875 2882 2887 2891 2902 2905 2911 2912 2934 2939 2941 2973 2975 2978 3009 3010 3012 3023 3031 3037 3097", "structure_Å": "Mo1 0.00 0.00 4.47; C2 -2.34 -0.81 2.91; H3 -1.53 -1.35 2.40; H4 -2.84 -0.18 2.13; H5 -3.10 -1.53 3.28; N6 -1.84 0.02 3.99; C7 -2.86 0.92 4.53; H8 -2.48 1.45 5.41; H9 -3.16 1.66 3.76; H10 -3.76 0.35 4.82; C11 2.30 1.77 3.69; H12 2.31 2.13 2.18; H13 2.86 0.84 3.55; H14 2.88 2.67 3.95; N15 1.03 1.69 4.09; C16 0.32 2.97 4.21; H17 -0.57 2.85 4.84; H18 0.01 3.31 3.21; H19 0.98 3.73 4.66; C20 -1.01 -0.59 7.20; H21 -1.72 -1.14 6.56; H22 -0.42 -1.33 7.77; H23 -1.60 0.00 7.92; N24 -0.16 0.27 6.39; C25 0.74 1.06 7.23; H26 1.40 0.41 7.84; H27 0.16 1.69 7.93; H28 1.37 1.71 6.61; C29 0.42 -2.96 3.86; H30 -0.61 -2.88 3.49; H31 0.45 -3.68 4.71; H32 1.04 -3.36 3.04; N33 0.93 -1.66 4.29; C34 2.29 -1.73 4.81; H35 2.37 -2.49 5.61; H36 3.00 -1.98 4.01; H37 2.60 -0.76 5.24; B(l) 2.33 2.17 0.89"}}, "notes": ["Mo(N(CH3)2)4* is bound differently on the clean face (Mo to 4 Mo; N to 1 Mo (×3); C to 1 Mo (×2)), so the two faces' values are of unlike states.", "Mo(N(CH3)2)4* is taken as it lands from the gas, with no full bond from its Mo to the slab. A form with one may be much lower, and may be the one in which it lands on another face.", "The two faces' tops are bound in unlike ways, so their difference includes a change of path."], "doubts": ["Some of these results are doubtful; see the notes after them."], "notes_on_the_results": {"doubts": ["Mo(N(CH3)2)4* has no energy in r²SCAN+rVV10, whose run failed.", "Mo(N(CH3)2)4* has no bond to the surface, but a Bader charge of +0.46 e in rev-vdW-DF2. The energy of such a transfer of charge depends on the cell's area, and these functionals tend to overstate it.", "In rev-vdW-DF2 1 of 4 starts of Mo(N(CH3)2)4* on the clean face didn't stay as they were. The lowest of those became Mo(N(CH3)2)2* + 2 N(CH3)2*, 1.67 eV below the given state, which may be short-lived."]}, "run_times": ["a search for a fragment's layers with the learned potential PET-MAD (139 atoms): 2,822 s on 16 vCPUs (AMD EPYC).", "anneals by molecular dynamics, and relaxations with a learned potential, and not DFT (126 atoms): 32 s on one shared H100.", "relaxations with a learned potential, and not DFT (126 atoms): 2 s on one shared H100.", "rev-vdW-DF2 relaxation of a slab in our DFT code, 5 runs (126 atoms): 224 to 648 s each on 16 vCPUs (AMD EPYC, Intel Xeon).", "rev-vdW-DF2 single point on a slab in our DFT code, with a search for lower electronic states, 4 runs (126 to 163 atoms): 75 to 2,832 s each on 16 vCPUs (AMD EPYC, Intel Xeon).", "a search for a fragment's poses with the learned potential PET-MAD (163 atoms): 1,511 s on 16 vCPUs (AMD EPYC).", "a search for a step's saddles with the learned potential PET-MAD (163 atoms): 3,084 s on 16 vCPUs (AMD EPYC).", "rev-vdW-DF2 search for a saddle and its ends in our DFT code, with the learned potential PET-MAD choosing the steps (163 atoms): 15,010 s on 16 vCPUs (Intel Xeon).", "r²SCAN+rVV10 single point on a slab in our DFT code, with a search for lower electronic states, 2 runs (126 to 163 atoms): 427 to 918 s each on 16 vCPUs (AMD EPYC, Intel Xeon).", "optB88-vdW single point on a slab in our DFT code, with a search for lower electronic states, 2 runs (126 to 163 atoms): 138 to 279 s each on 16 vCPUs (Intel Xeon).", "RPBE single point on a slab in our DFT code, with a search for lower electronic states, 2 runs (126 to 163 atoms): 105 to 111 s each on 16 vCPUs (Intel Xeon).", "a run of our DFT code that needed more memory, 7 runs (163 atoms): 419 to 3,356 s each on 16 vCPUs (AMD EPYC, Intel Xeon).", "rev-vdW-DF2 force constants of an adsorbate by finite differences in our DFT code, 7 runs (163 atoms): 1,386 to 3,124 s each on 32 vCPUs (AMD EPYC, Intel Xeon)."]}